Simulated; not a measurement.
{"formula": "Co2HfNb4Se12", "space_group": "C2/m", "property": "magnetic ground state among collinear orders", "method": {"name": "r²SCAN+rVV10", "program": "dft", "known_error": "On metals with no moment on V to Ni or in an f shell in our tests, it told rightly whether a magnet has a net moment or is an antiferromagnet in 4 of 7, gave moments to 7 of 18 that have no magnetic order, and made weak magnets' moments several times too large. Its competing phases and elements may have used any of our builds. Put on one zero, their energies agreed within 0.13 meV per atom in nine of ten, but about one magnetic run in fifty ended in another state."}, "notes": ["The moments are spins alone, and a site's is that within a sphere whose radius is about 0.4 of its atom's shortest bond.", "A label such as Nb2 counts that element's sites, in the structure's order.", "The values with spin–orbit coupling rest on a further run, with no atom moved and the spins started along c. All the others leave it out."], "caution": "Some of these results are doubtful; see the notes after them.", "structure": {"cell": {"a": 13.235, "b": 3.423, "c": 19.538, "beta": 109.8}, "sites": [["Co", "4i", 0.2303, 0, 0.286], ["Hf", "2a", 0, 0, 0], ["Nb", "4i", 0.2578, 0, 0.5928], ["Nb", "4i", 0.3767, 0, 0.8477], ["Se", "4i", 0.0363, 0, 0.8777], ["Se", "4i", 0.1288, 0, 0.4513], ["Se", "4i", 0.1864, 0, 0.7589], ["Se", "4i", 0.2019, 0, 0.0806], ["Se", "4i", 0.3772, 0, 0.3944], ["Se", "4i", 0.3989, 0, 0.718]], "relaxed_in": "r²SCAN+rVV10", "starting_structure": "a calculated one from the Open Quantum Materials Database"}, "values": {"magnetic_order": "ferromagnetic", "kind_of_order_is_decided_in_this_method": false, "net_moment_μB_per_formula_unit": 0.62, "magnetisation_T": 0.017, "site_moments_μB": {"Co": 0.03, "Hf": 0.06, "Nb2": 0.13}, "spin_polarisation_at_fermi_level_percent": -6, "with_spin_orbit": {"net_spin_moment_μB_per_formula_unit": 0.66}, "without_it_on_the_same_k_points": {"net_spin_moment_μB_per_formula_unit": 0.68}, "list_of_orders": [{"order": "parallel spins", "energy_meV_per_magnetic_atom": 0}, {"order": "no moments", "energy_meV_per_magnetic_atom": 12.8}]}, "ground_state": {"method": "r²SCAN+rVV10", "program": "dft", "energy_above_hull_meV_per_atom": 114}, "notes_on_the_results": {"notes": ["By their coarse meshes of k-points, the list's energies can be several meV off.", "The polarisation is averaged over about 0.1 eV, and is negative since it favours the minority spin.", "The magnetic order is undecided, since a rougher run with opposed spins, which are slight within the atomic spheres, ended near or below parallel spins and wasn't followed up. The values are for the lowest of the other states. DFT often gives a metal weak moments that the real one lacks, so this one's may not be real.", "No state is clearly lower than this one, of those found from 11 collinear starts. The list's distances and energies, per magnetic atom, are from rougher runs with fewer k-points, on the structure relaxed from parallel spins. With the two compared states relaxed and with the full k-points, the best other state lies 11.5 meV per magnetic atom higher. One rougher run, whose opposed spins are slight within the atomic spheres, ended 2.8 meV per magnetic atom above parallel spins, and isn't counted among the other states. So parallel spins may lead by less or not at all. The atoms that count as magnetic here are half of the Nb."]}}